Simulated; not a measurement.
{"material": "amorphous Y₀.₆Ga₀.₄O₁.₅ on monolayer MoTe₂", "family": "amorphous insulators on monolayer channels", "design": {"channel": "MoTe2", "host": "Y", "guest": "Ga", "share": 0.4, "nitrogen": 0}, "what": "one periodic stack of amorphous Y₀.₆Ga₀.₄O₁.₅ and monolayer MoTe₂, with two interfaces", "formula": "Ga23Mo12Y35H8O91Te24", "method": "A stack is periodic, with one perfect trigonal prismatic sheet of 12 formula units between the two faces of a film of the insulator. The film was melted and quenched alone by the learned potential PET-MAD, with every mass set to 25 u, and four hydrogens on each face, which extra anions balance (two H₂O in an oxide). Restraints kept it within 21 Å, the anions apart, and each hydrogen on an anion near its face. That potential, with D3's dispersion, laid the sheet on the film and set the stack's height. Then r²SCAN+rVV10 relaxed its atoms for up to about eight steps at Γ, and r²SCAN at one other k-point lined up the sheet and the film's middle by the potentials at their atoms. The insulator's edges are medians over 6 cells of the glass alone, which PET-MAD quenched and r²SCAN relaxed. They are from PBE0 with 1/ε∞ of exact exchange, in one snapshot of PET-MAD's zero-point and 300 K vibrations. The sheet is cut from the 2H crystal, as r²SCAN+rVV10 relaxes that. Its edges are the free sheet's in HSE06, each moved as spin–orbit coupling moves r²SCAN's. The code is our DFT code, but for the crystal, the spin–orbit shifts and the glass's ε∞, which are VASP's.", "check_against_measurements": {"summary": "This method failed its check, against 20 barriers for holes by photoemission on MoS₂ and WS₂ of one or more layers. A change of insulator was 1.31 eV off (root mean square), where 0.5 was allowed and predicting no change gives 1.28. The values were 1.0 eV off, and the worst, one each of TiO₂ and ZnO, 2.5 eV. Three changes of channel on silica were 0.95 eV off, against 0.57. Six conduction edges by internal photoemission were from 0.4 eV too low to 1.4 eV too high. These figures are from before hydrogen was tethered to the anions in the melt. The channel's gap, which the barrier for electrons subtracts, is unchecked, as are the density, the permittivity and the bonds.", "properties": {}}, "caveats": ["The barriers rest on the dipoles of the film's faces, which the potential and the assumed amount of hydrogen set, and the standard errors leave that out. The potential feels no long-range field, and nothing keeps a film unpolarised. So a stack's barriers are for the film's middle, between faces whose own can differ by 2 eV. An insulator that is grown on a sheet may meet it quite differently, and its screening of the sheet's gap isn't included.", "A stack has a gap if r²SCAN gives it over 0.3 eV at its one k-point. The others are averaged in, and the mean is unsound if they are the majority.", "By our own rule, a cell is partly crystallised if its cations' strongest Bragg peak is over half a perfect crystal's. Glassy ones have 0.15 to 0.4 of it, and some lie between.", "The hybrid's gaps of these glasses can miss those of real films by about 2 eV either way. Silica's is 9.9 eV against a measured 8.9 (Afanas'ev and Stesmans, 2000).", "The quick quench leaves defects in some films, such as molecules of water, or silicon with under four anions."], "this_stack": {"electron_barrier_ev": 1.7, "hole_barrier_ev": 2.41, "r2scan_gap_at_one_k_point_ev": 1.515}, "mean_of_all_stacks": {"electron_barrier_ev": 1.876, "hole_barrier_ev": 2.233, "percent_with_a_gap": 100.0}, "partly_crystallised": false, "strongest_bragg_peak_of_the_cations": 0.196, "closest_pair_across_without_hydrogen": {"atoms": "Te–O", "angstrom": 2.99}, "hydrogens_on_no_anion": 0, "oxygens_with_two_or_more_hydrogens": 0, "quench_ps": 15.3, "structure_from_learned_potential": {"lattice_angstrom": [[12.271, 0.0, 0.0], [-6.135, 10.627, 0.0], [0.0, 0.0, 25.671]], "sites_fractional": [["Mo", 0.2104, 0.6925, 0.0563], ["Te", 0.8757, 0.3594, 0.9848], ["Te", 0.876, 0.3584, 0.1258], ["Mo", 0.3753, 0.025, 0.0554], ["Te", 0.043, 0.6921, 0.9867], ["Te", 0.0415, 0.6917, 0.1257], ["Mo", 0.2106, 0.191, 0.0551], ["Te", 0.8745, 0.8576, 0.9863], ["Te", 0.8756, 0.8594, 0.1262], ["Mo", 0.3751, 0.5259, 0.0559], ["Te", 0.0437, 0.1915, 0.9859], ["Te", 0.045, 0.1937, 0.1241], ["Mo", 0.5427, 0.8585, 0.0558], ["Te", 0.21, 0.5271, 0.9853], ["Te", 0.2086, 0.5251, 0.126], ["Mo", 0.5406, 0.3584, 0.0556], ["Te", 0.2085, 0.0234, 0.9851], ["Te", 0.2098, 0.0254, 0.1259], ["Mo", 0.7084, 0.692, 0.0566], ["Te", 0.3753, 0.3591, 0.9853], ["Te", 0.3739, 0.3584, 0.1255], ["Mo", 0.8758, 0.0254, 0.0558], ["Te", 0.5424, 0.6913, 0.9861], ["Te", 0.5417, 0.692, 0.1266], ["Mo", 0.7101, 0.1936, 0.0549], ["Te", 0.3759, 0.8582, 0.9855], ["Te", 0.3772, 0.8601, 0.1259], ["Mo", 0.8749, 0.5243, 0.0558], ["Te", 0.5413, 0.1922, 0.9856], ["Te", 0.5429, 0.1926, 0.1244], ["Mo", 0.0422, 0.8595, 0.0561], ["Te", 0.7069, 0.5243, 0.987], ["Te", 0.7084, 0.5243, 0.126], ["Mo", 0.043, 0.3607, 0.0551], ["Te", 0.7091, 0.025, 0.9858], ["Te", 0.7091, 0.0267, 0.1249], ["O", 0.6569, 0.7786, 0.4593], ["O", 0.4021, 0.8752, 0.6201], ["Y", 0.135, 0.9464, 0.5198], ["O", 0.1722, 0.2908, 0.4297], ["O", 0.5318, 0.9168, 0.5237], ["Y", 0.6212, 0.5916, 0.4215], ["O", 0.8372, 0.2646, 0.5789], ["Y", 0.0958, 0.4092, 0.4097], ["O", 0.3513, 0.2365, 0.7809], ["Ga", 0.7408, 0.1504, 0.6457], ["O", 0.7644, 0.8349, 0.6229], ["Ga", 0.871, 0.374, 0.7866], ["Y", 0.2201, 0.3092, 0.794], ["O", 0.1968, 0.1574, 0.5143], ["Y", 0.4859, 0.4191, 0.3129], ["O", 0.8143, 0.4315, 0.7325], ["O", 0.525, 0.1139, 0.2382], ["Y", 0.0209, 0.1211, 0.4749], ["Y", 0.931, 0.6336, 0.6003], ["O", 0.6763, 0.5909, 0.3143], ["O", 0.8563, 0.6375, 0.6758], ["O", 0.7394, 0.1192, 0.3033], ["O", 0.5541, 0.9574, 0.7914], ["O", 0.5917, 0.7068, 0.5577], ["Ga", 0.1021, 0.9346, 0.6502], ["O", 0.1107, 0.0564, 0.6067], ["Ga", 0.3804, 0.8946, 0.5506], ["O", 0.7946, 0.3757, 0.2599], ["Y", 0.3436, 0.9416, 0.4186], ["Y", 0.6347, 0.3829, 0.6852], ["O", 0.4563, 0.0921, 0.8383], ["O", 0.9307, 0.2666, 0.4718], ["O", 0.6805, 0.151, 0.4087], ["Y", 0.9268, 0.3128, 0.2841], ["O", 0.3414, 0.6655, 0.5631], ["O", 0.8991, 0.1289, 0.2379], ["Y", 0.2746, 0.2509, 0.5954], ["Y", 0.5524, 0.7247, 0.2849], ["Ga", 0.5859, 0.1297, 0.7889], ["Y", 0.4265, 0.9265, 0.2621], ["O", 0.9704, 0.9228, 0.4695], ["Y", 0.3471, 0.8862, 0.8044], ["O", 0.7577, 0.2086, 0.8008], ["Y", 0.345, 0.3089, 0.4601], ["O", 0.2478, 0.306, 0.7018], ["O", 0.9439, 0.7201, 0.3192], ["O", 0.6989, 0.46, 0.6009], ["O", 0.4294, 0.1507, 0.4524], ["Ga", 0.7489, 0.9954, 0.264], ["O", 0.9964, 0.6915, 0.4616], ["O", 0.4163, 0.5295, 0.2643], ["Ga", 0.3168, 0.2022, 0.7107], ["O", 0.8204, 0.0354, 0.4357], ["O", 0.9688, 0.7314, 0.7725], ["O", 0.985, 0.9018, 0.8541], ["O", 0.1876, 0.9687, 0.4302], ["O", 0.9761, 0.4841, 0.3429], ["Y", 0.804, 0.8184, 0.5281], ["O", 0.6445, 0.2272, 0.6335], ["O", 0.8684, 0.4789, 0.5307], ["Ga", 0.9397, 0.6031, 0.7271], ["O", 0.0355, 0.5269, 0.615], ["Ga", 0.4675, 0.1755, 0.5234], ["O", 0.5417, 0.1926, 0.7337], ["O", 0.3775, 0.7429, 0.3055], ["Y", 0.2335, 0.7253, 0.6647], ["O", 0.5065, 0.635, 0.3666], ["O", 0.537, 0.3559, 0.2392], ["O", 0.3072, 0.5071, 0.774], ["Y", 0.1519, 0.6455, 0.3141], ["Y", 0.0139, 0.8265, 0.4018], ["Ga", 0.3938, 0.692, 0.3729], ["O", 0.9617, 0.2544, 0.3601], ["O", 0.1407, 0.3598, 0.5849], ["O", 0.6137, 0.3214, 0.3297], ["O", 0.223, 0.0267, 0.7036], ["Ga", 0.8404, 0.5592, 0.4771], ["O", 0.2422, 0.5398, 0.3579], ["O", 0.7166, 0.0221, 0.6005], ["Ga", 0.6029, 0.9002, 0.7337], ["O", 0.2553, 0.5505, 0.6647], ["Y", 0.5659, 0.8293, 0.6127], ["O", 0.9605, 0.5092, 0.8291], ["O", 0.2655, 0.3243, 0.3194], ["O", 0.1244, 0.5388, 0.4746], ["Y", 0.0599, 0.9369, 0.7632], ["O", 0.7293, 0.6103, 0.4992], ["Y", 0.7375, 0.0929, 0.5221], ["Ga", 0.8146, 0.755, 0.3118], ["O", 0.004, 0.3438, 0.7617], ["O", 0.1733, 0.7546, 0.3881], ["Y", 0.153, 0.5355, 0.8042], ["O", 0.959, 0.7997, 0.5598], ["O", 0.1193, 0.8007, 0.6335], ["O", 0.4554, 0.9995, 0.3453], ["O", 0.5949, 0.538, 0.7024], ["O", 0.7648, 0.9241, 0.7429], ["O", 0.2099, 0.7142, 0.8404], ["O", 0.4427, 0.3095, 0.5387], ["O", 0.9626, 0.913, 0.6885], ["O", 0.0487, 0.1102, 0.7853], ["Ga", 0.6177, 0.0369, 0.3526], ["O", 0.4189, 0.238, 0.6537], ["Y", 0.0109, 0.4138, 0.5413], ["Y", 0.6028, 0.285, 0.4123], ["O", 0.3994, 0.4655, 0.6105], ["O", 0.1237, 0.4613, 0.2642], ["Ga", 0.8438, 0.1849, 0.4095], ["Ga", 0.7312, 0.8819, 0.4041], ["Ga", 0.622, 0.2685, 0.2614], ["Ga", 0.7283, 0.3353, 0.5725], ["Y", 0.7529, 0.7456, 0.6956], ["Ga", 0.0456, 0.0744, 0.8593], ["O", 0.2129, 0.8094, 0.2579], ["O", 0.7704, 0.8515, 0.2728], ["Y", 0.465, 0.7057, 0.4943], ["Y", 0.0252, 0.7102, 0.85], ["O", 0.3847, 0.7702, 0.4305], ["O", 0.8947, 0.1827, 0.6775], ["O", 0.2162, 0.1688, 0.8685], ["O", 0.4926, 0.3872, 0.3993], ["Y", 0.9102, 0.0296, 0.6268], ["Y", 0.875, 0.1234, 0.7681], ["O", 0.3361, 0.8713, 0.7217], ["Ga", 0.2835, 0.5169, 0.596], ["O", 0.8897, 0.0384, 0.5409], ["Y", 0.4102, 0.5266, 0.7018], ["O", 0.2071, 0.9485, 0.8167], ["O", 0.613, 0.0232, 0.6887], ["O", 0.7579, 0.487, 0.4148], ["Y", 0.8137, 0.5054, 0.3269], ["O", 0.0842, 0.5875, 0.7235], ["O", 0.8545, 0.6722, 0.8903], ["Y", 0.5655, 0.5148, 0.5584], ["O", 0.6281, 0.8914, 0.3549], ["Y", 0.4457, 0.052, 0.6696], ["Ga", 0.1508, 0.6922, 0.4573], ["Ga", 0.2602, 0.4657, 0.2927], ["O", 0.3616, 0.0386, 0.5622], ["O", 0.6378, 0.2321, 0.5162], ["O", 0.5398, 0.749, 0.6952], ["Ga", 0.3199, 0.1177, 0.8323], ["O", 0.2489, 0.8332, 0.5011], ["Y", 0.0515, 0.4051, 0.6758], ["O", 0.4574, 0.5159, 0.4818], ["O", 0.9121, 0.1055, 0.8614], ["O", 0.5855, 0.8958, 0.2414], ["O", 0.1476, 0.3856, 0.8573], ["O", 0.8171, 0.8018, 0.3812], ["H", 0.2176, 0.2897, 0.3512], ["H", 0.4886, 0.3272, 0.2077], ["H", 0.9537, 0.108, 0.2188], ["H", 0.1527, 0.831, 0.2451], ["H", 0.0746, 0.3351, 0.8784], ["H", 0.7791, 0.5922, 0.8869], ["H", 0.9014, 0.8427, 0.8674], ["H", 0.8607, 0.0892, 0.892]]}, "structure_after_r2scan": {"lattice_angstrom": [[12.271, 0.0, 0.0], [-6.135, 10.627, 0.0], [0.0, 0.0, 25.671]], "sites_fractional": [["Mo", 0.2298, 0.7028, 0.0547], ["Te", 0.8948, 0.3698, 0.9829], ["Te", 0.8956, 0.3693, 0.1248], ["Mo", 0.3941, 0.0347, 0.0548], ["Te", 0.0611, 0.7029, 0.9857], ["Te", 0.0597, 0.7017, 0.1236], ["Mo", 0.2303, 0.2015, 0.0538], ["Te", 0.8933, 0.8694, 0.9852], ["Te", 0.8946, 0.8696, 0.1255], ["Mo", 0.3916, 0.5347, 0.0543], ["Te", 0.0614, 0.2016, 0.9855], ["Te", 0.0634, 0.2044, 0.1228], ["Mo", 0.5607, 0.8698, 0.0549], ["Te", 0.2286, 0.5381, 0.9833], ["Te", 0.2276, 0.5365, 0.1254], ["Mo", 0.5591, 0.3705, 0.0548], ["Te", 0.2293, 0.0349, 0.9839], ["Te", 0.2288, 0.0363, 0.1252], ["Mo", 0.729, 0.702, 0.0551], ["Te", 0.3937, 0.3693, 0.9834], ["Te", 0.3918, 0.3691, 0.1244], ["Mo", 0.8924, 0.0345, 0.0552], ["Te", 0.5613, 0.7022, 0.9852], ["Te", 0.5602, 0.7015, 0.1246], ["Mo", 0.7307, 0.2043, 0.0539], ["Te", 0.3949, 0.8694, 0.9842], ["Te", 0.3947, 0.8693, 0.1251], ["Mo", 0.8913, 0.5328, 0.0542], ["Te", 0.5609, 0.2035, 0.9847], ["Te", 0.5631, 0.2045, 0.1233], ["Mo", 0.0615, 0.8719, 0.0547], ["Te", 0.7244, 0.5336, 0.9851], ["Te", 0.7271, 0.5348, 0.1255], ["Mo", 0.0623, 0.3732, 0.0538], ["Te", 0.7272, 0.0354, 0.9847], ["Te", 0.7267, 0.0367, 0.1247], ["O", 0.6525, 0.7751, 0.4597], ["O", 0.3988, 0.8745, 0.6204], ["Y", 0.131, 0.9434, 0.519], ["O", 0.1664, 0.2907, 0.4308], ["O", 0.5282, 0.9149, 0.524], ["Y", 0.618, 0.5894, 0.4216], ["O", 0.8331, 0.2623, 0.5794], ["Y", 0.0872, 0.4073, 0.4093], ["O", 0.3443, 0.2321, 0.781], ["Ga", 0.7368, 0.1486, 0.6457], ["O", 0.7581, 0.8325, 0.6239], ["Ga", 0.8667, 0.374, 0.7871], ["Y", 0.2151, 0.307, 0.7943], ["O", 0.1931, 0.1541, 0.5139], ["Y", 0.4818, 0.4132, 0.3138], ["O", 0.8103, 0.4314, 0.7328], ["O", 0.5187, 0.1098, 0.2378], ["Y", 0.0165, 0.1186, 0.4755], ["Y", 0.9273, 0.6322, 0.6004], ["O", 0.6712, 0.5854, 0.3168], ["O", 0.8519, 0.636, 0.6756], ["O", 0.733, 0.1143, 0.3015], ["O", 0.5509, 0.9573, 0.7917], ["O", 0.5888, 0.7053, 0.5578], ["Ga", 0.0974, 0.932, 0.6498], ["O", 0.1074, 0.0563, 0.6075], ["Ga", 0.3771, 0.8937, 0.551], ["O", 0.7917, 0.371, 0.2609], ["Y", 0.3403, 0.9391, 0.4183], ["Y", 0.6301, 0.3809, 0.6856], ["O", 0.4506, 0.0907, 0.8384], ["O", 0.9244, 0.2642, 0.4724], ["O", 0.6758, 0.148, 0.4082], ["Y", 0.9227, 0.3071, 0.2845], ["O", 0.3407, 0.6651, 0.5644], ["O", 0.8979, 0.1235, 0.239], ["Y", 0.2711, 0.2485, 0.5948], ["Y", 0.548, 0.7202, 0.2859], ["Ga", 0.5811, 0.1288, 0.7894], ["Y", 0.4228, 0.9225, 0.2614], ["O", 0.9664, 0.9203, 0.4693], ["Y", 0.3437, 0.8846, 0.8045], ["O", 0.7528, 0.2089, 0.8012], ["Y", 0.34, 0.3084, 0.46], ["O", 0.2432, 0.3053, 0.7027], ["O", 0.9386, 0.7138, 0.3201], ["O", 0.6945, 0.4579, 0.6013], ["O", 0.4253, 0.145, 0.4526], ["Ga", 0.7453, 0.99, 0.2634], ["O", 0.9951, 0.692, 0.4636], ["O", 0.4132, 0.5247, 0.2659], ["Ga", 0.311, 0.2, 0.7108], ["O", 0.8142, 0.0313, 0.4371], ["O", 0.9655, 0.7311, 0.7723], ["O", 0.9785, 0.9034, 0.8521], ["O", 0.1834, 0.965, 0.4295], ["O", 0.9723, 0.4786, 0.3441], ["Y", 0.8001, 0.8172, 0.5283], ["O", 0.6403, 0.2254, 0.6339], ["O", 0.8649, 0.4771, 0.5313], ["Ga", 0.936, 0.6029, 0.7271], ["O", 0.0305, 0.5241, 0.6155], ["Ga", 0.4628, 0.1729, 0.5235], ["O", 0.5372, 0.1916, 0.7341], ["O", 0.3736, 0.7392, 0.3061], ["Y", 0.2307, 0.7238, 0.6649], ["O", 0.5019, 0.6329, 0.3681], ["O", 0.536, 0.3532, 0.2405], ["O", 0.3028, 0.5052, 0.7747], ["Y", 0.1475, 0.6407, 0.3135], ["Y", 0.0096, 0.8222, 0.4018], ["Ga", 0.3886, 0.6891, 0.3735], ["O", 0.9554, 0.2472, 0.3608], ["O", 0.1378, 0.3585, 0.5847], ["O", 0.6105, 0.3158, 0.3309], ["O", 0.218, 0.0246, 0.7036], ["Ga", 0.8382, 0.5584, 0.4777], ["O", 0.2378, 0.5362, 0.3586], ["O", 0.712, 0.0196, 0.6009], ["Ga", 0.598, 0.8987, 0.7339], ["O", 0.2511, 0.5481, 0.6651], ["Y", 0.5612, 0.8265, 0.613], ["O", 0.9575, 0.5098, 0.8291], ["O", 0.2618, 0.3203, 0.322], ["O", 0.1194, 0.5359, 0.475], ["Y", 0.0554, 0.9365, 0.7632], ["O", 0.7265, 0.6087, 0.4996], ["Y", 0.7331, 0.0907, 0.5228], ["Ga", 0.8098, 0.7494, 0.3125], ["O", 0.9984, 0.3427, 0.7616], ["O", 0.1685, 0.7491, 0.3879], ["Y", 0.1488, 0.5336, 0.8044], ["O", 0.9554, 0.8009, 0.5614], ["O", 0.1158, 0.7982, 0.6338], ["O", 0.451, 0.9954, 0.3451], ["O", 0.5905, 0.5364, 0.7025], ["O", 0.7606, 0.9235, 0.7424], ["O", 0.2074, 0.7124, 0.8402], ["O", 0.4391, 0.3077, 0.5381], ["O", 0.9581, 0.9103, 0.6886], ["O", 0.0422, 0.11, 0.7848], ["Ga", 0.6138, 0.0346, 0.352], ["O", 0.4141, 0.2363, 0.6539], ["Y", 0.0074, 0.4114, 0.5418], ["Y", 0.5993, 0.282, 0.4138], ["O", 0.3962, 0.4635, 0.6111], ["O", 0.1198, 0.4559, 0.2656], ["Ga", 0.8383, 0.1804, 0.4106], ["Ga", 0.7264, 0.8786, 0.4045], ["Ga", 0.619, 0.2629, 0.2622], ["Ga", 0.7245, 0.3337, 0.5727], ["Y", 0.7486, 0.744, 0.6963], ["Ga", 0.0374, 0.0741, 0.859], ["O", 0.2098, 0.8027, 0.2568], ["O", 0.7649, 0.8447, 0.2731], ["Y", 0.4614, 0.7031, 0.4947], ["Y", 0.0248, 0.7105, 0.8495], ["O", 0.3789, 0.7668, 0.4312], ["O", 0.8908, 0.1813, 0.6776], ["O", 0.2082, 0.1653, 0.8679], ["O", 0.4896, 0.3836, 0.4003], ["Y", 0.9053, 0.0265, 0.6275], ["Y", 0.8686, 0.1229, 0.7678], ["O", 0.3327, 0.8705, 0.7219], ["Ga", 0.2807, 0.5152, 0.5965], ["O", 0.8856, 0.0358, 0.5414], ["Y", 0.4056, 0.5244, 0.7026], ["O", 0.2012, 0.9438, 0.817], ["O", 0.6093, 0.0228, 0.6893], ["O", 0.756, 0.4845, 0.4156], ["Y", 0.8096, 0.4999, 0.3277], ["O", 0.0802, 0.5865, 0.7235], ["O", 0.853, 0.679, 0.8888], ["Y", 0.5617, 0.5132, 0.5587], ["O", 0.6243, 0.889, 0.3553], ["Y", 0.4415, 0.0511, 0.6698], ["Ga", 0.1492, 0.6905, 0.4574], ["Ga", 0.2567, 0.4608, 0.2941], ["O", 0.357, 0.037, 0.5628], ["O", 0.6336, 0.2299, 0.5165], ["O", 0.5328, 0.7467, 0.6959], ["Ga", 0.3125, 0.1137, 0.8325], ["O", 0.2456, 0.8314, 0.5014], ["Y", 0.0474, 0.4037, 0.6761], ["O", 0.4542, 0.5139, 0.4824], ["O", 0.907, 0.1087, 0.8615], ["O", 0.5818, 0.8904, 0.2413], ["O", 0.1392, 0.3811, 0.8571], ["O", 0.8121, 0.7981, 0.3817], ["H", 0.2136, 0.2876, 0.3541], ["H", 0.4874, 0.3245, 0.2089], ["H", 0.9545, 0.1056, 0.2198], ["H", 0.1492, 0.8219, 0.2422], ["H", 0.0655, 0.3288, 0.8776], ["H", 0.7721, 0.6075, 0.881], ["H", 0.8997, 0.8371, 0.8673], ["H", 0.85, 0.0846, 0.8908]]}, "definitions": "The barrier for holes is the channel's valence edge less the insulator's, and that for electrons is the insulator's conduction edge less the channel's. By our own rule, the glass's valence edge passes over one filled level for every 20 anions, which in oxides usually puts it 0.2 to 0.7 eV under the highest, and with nitrogen can put it further. Its conduction edge passes over up to as many empty levels that are spread over fewer than ten atoms.", "run_times": ["r²SCAN and HSE06 on the channel in our DFT code, 2 runs (3 to 12 atoms): 17 to 235 s each on 16 vCPUs (AMD EPYC, Intel Xeon).", "melt, quench and vibrations of the glass with PET-MAD, 6 runs (105 atoms): 2,072 to 2,583 s each on 4 vCPUs (AMD EPYC).", "r²SCAN relaxation of the glass in our DFT code, 6 runs (105 atoms): 153 to 570 s each on 16 vCPUs (AMD EPYC, Intel Xeon).", "levels of the glass in our DFT code, once with HSE06 and twice with dielectric-dependent PBE0, 6 runs (105 atoms): 259 to 563 s each on 16 vCPUs (AMD EPYC, Intel Xeon).", "melt and quench of the film with PET-MAD, 16 runs (157 atoms): 2,466 to 3,402 s each on 4 vCPUs (AMD EPYC).", "relaxation of the sheet on the film with PET-MAD and D3, 16 runs (193 atoms): 459 to 888 s each on 4 vCPUs (AMD EPYC, Intel Xeon).", "r²SCAN+rVV10 relaxation of the stack in our DFT code, 15 runs (193 atoms): 101 to 223 s each on 16 vCPUs (AMD EPYC, Intel Xeon).", "r²SCAN+rVV10 relaxation of the stack in our DFT code, with no result as it stopped with an error, 2 runs: 400 to 484 s each on 16 vCPUs (AMD EPYC)."]}